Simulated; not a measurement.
{"material": "amorphous Al₂O₃", "defect": "Zn in place of Al", "method": "These results are calculated by density functional theory, in the hybrid HSE06 unless a key names another functional. The film is modelled by 6 periodic cells, with no surface, which were chosen from 8 for a low energy and a wide gap. First the learned potential PET-MAD-S 1.6 quenched them from the melt at about 60 K/ps, with springs to keep hot anions from pairing. r²SCAN then aged each by keeping whichever of over 100 local disturbances lowered it, and r²SCAN+rVV10 relaxed it to zero stress. Plain r²SCAN then relaxed its atoms once more. Each site is a random Al atom of a cell. The film only relaxes about the defect, and isn't melted or annealed with it, so an impurity that was there during growth may be bonded otherwise. Our plane-wave PAW DFT code relaxed each charge at fixed volume and spin, first in r²SCAN (500 eV) from distorted starts and from the neighbouring charges' structures, and then in HSE06 (450 eV) from the best of those, at the k-point (¼, ¼, ¼), with Γ too for the band edges. Spin–orbit coupling and zero-point motion are left out. Charged cells have Kumagai and Oba's correction, and vertical levels that of Gake et al., both in our own code, with the film's dielectric constants from perturbation theory in r²SCAN, at Γ in one to three of its cells.", "known_error": "In our tests, mostly on vacancies, H and main-group guests in oxides and nitrides, a site's thermodynamic level in HSE06 moved by 0.05 eV in VASP at the same structures (root mean square), by 0.2 in a cell four times as large, and by 0.2 with 60% more starts, which moved a mean of six sites by 0.1. Most hardly moved, and a few by 1 eV or more. Those starts moved HSE06's vertical levels by 0.4 eV, and formation energies in both HSE06 and r²SCAN by 0.2, apart from two sites in Si₃N₄. Where we compared them, HSE06's gaps of such cells lay from about 1.5 eV under measured ones (SiO₂ and AlN) to about 1 over (Nb₂O₅), so whether a level near an edge is in a real film's gap isn't settled.", "check_against_measurements": "In HSE06, eleven vertical levels in amorphous oxides were 0.9 eV from measured absorption, photoemission and detrapping energies (root mean square), which misses our bar of 0.6, though an absorption also has the attraction that these leave out. The error in a change was 1.2 eV, against 2.1 for predicting none. HSE06's thermodynamic levels in two silicate glasses failed against redox potentials in melts: under 80% of pairs were in order, and changes were worse than predicting none. A melt compensates each charge and these cells don't, and the errors follow the defect's charge, by about 1 eV for each unit.", "definitions": "A level is the Fermi level at which two relaxed charges are equal in energy, whatever barrier lies between them. A vertical level keeps the atoms of its first charge, and has no attraction between electron and hole. Each method's edges are its own highest filled and lowest empty levels of the same cell with nothing added. They can be tail states, and they and the film's own traps can lie on the miscoordinated atoms that a fast quench leaves. U is the level at which a charge gains an electron less that at which it loses one. It is given only at sites where every carrier is on or beside the defect, and the spin on the Zn changes in both steps with no bond between anions made or broken, so its mean needn't be the difference of the mean levels. A carrier counts as spread if under about half of it lies in a sphere of 15 atoms' volume. So small a cell can't hold a shallow, hydrogen-like state. A state with no unpaired electron is spin-restricted. Each method has its own state of each charge, which is the lowest that it found, except that one with a spread carrier has to be 0.7 eV lower to count, and one with a carrier trapped elsewhere 0.5 eV. Charges that weren't tried can be lower, as the film itself can trap further carriers. A bond is any contact within 0.45 Å of the covalent radii's sum that no third atom bridges at over 80°. Formation energies have the Fermi level at the method's own valence edge, and exchange atoms with hcp Zn and fcc Al. They leave out what the glass itself gained, where undoing the defect shows a gain. If the Zn held all the change, its formal valence would be the charge plus 3. An atom's spin or share is that in its Voronoi cell.", "charges_tried": ["0", "−1"], "site": "4 of 6", "place_angstrom": [1.79, 2.8, 6.66], "bonds_of_the_Al_that_was_there_in_r2scan": "O at 1.82, O at 1.86, O at 1.86, O at 1.86, O at 2.15 Å", "the_host_cells_atoms_by_number_of_bonds_in_r2scan": {"Al": {"4": 21, "5": 19, "6": 4}, "O": {"2": 3, "3": 55, "4": 8}}, "structure_before_relaxing_made_from_the_r2scan_host": {"lattice_angstrom": [[10.424, -0.027, -0.093], [-0.027, 10.313, 0.183], [-0.093, 0.183, 10.787]], "positions_angstrom": {"Al1": [9.85, 7.89, 7.23], "Al2": [8.38, 10.27, 3.46], "Al3": [8.18, 6.14, 5.24], "Al4": [0.93, 5.05, 7.98], "Al5": [5.69, 5.9, 3.45], "Al6": [2.08, 7.62, 9.2], "Al7": [0.08, 8.21, 1.06], "Al8": [9.79, 3.28, 1.02], "Al9": [8.71, 2.98, 4.95], "Al10": [10.12, 2.55, 9.22], "Al11": [8.47, 6.77, 2.45], "Al12": [10.08, 0.54, 0.66], "Al13": [3.24, 4.98, 10.33], "Al14": [7.33, 9.26, 1.21], "Al15": [2.07, 2.69, 1.3], "Al16": [3.7, 8.1, 3.71], "Al17": [0.57, 10.31, 8.27], "Al18": [4.55, 8.71, 7.82], "Al19": [1.11, 3.77, 4.0], "Al20": [7.0, 4.53, 1.14], "Al21": [7.27, 2.22, 7.83], "Al22": [0.56, 6.94, 4.16], "Al23": [3.09, 0.66, 7.78], "Al24": [1.94, 8.87, 6.0], "Al25": [5.42, 0.74, 9.89], "Al26": [2.8, 9.81, 0.2], "Al27": [8.32, 0.25, 6.35], "Al28": [4.83, 7.76, 10.85], "Al29": [5.78, 5.76, 9.36], "Al30": [1.36, 9.85, 2.83], "Al31": [8.49, 5.01, 8.98], "Al32": [4.83, 2.98, 2.82], "Al33": [5.96, 4.3, 5.68], "Al34": [7.58, 2.14, 2.01], "Al35": [8.29, 9.9, 9.42], "Al36": [4.92, 10.07, 2.38], "Al37": [0.58, 5.84, 0.12], "Al38": [6.44, 8.54, 5.09], "Al39": [7.16, 7.53, 7.83], "Al40": [3.32, 6.19, 6.44], "Al41": [2.79, 5.4, 2.52], "Al42": [4.75, 3.17, 8.2], "Al43": [2.83, 1.24, 3.98], "O44": [5.56, 4.17, 3.92], "O45": [1.97, 10.01, 4.57], "O46": [4.52, 1.31, 3.33], "O47": [7.72, 4.46, 5.35], "O48": [6.88, 5.97, 2.14], "O49": [10.33, 3.52, 5.09], "O50": [4.58, 10.24, 8.76], "O51": [5.96, 8.41, 6.79], "O52": [3.22, 9.2, 2.4], "O53": [8.24, 1.85, 3.64], "O54": [3.39, 2.39, 7.51], "O55": [9.81, 0.73, 9.14], "O56": [4.82, 5.53, 5.99], "O57": [9.09, 9.28, 0.43], "O58": [5.7, 8.5, 1.32], "O59": [8.51, 8.28, 8.72], "O60": [3.24, 8.37, 10.4], "O61": [0.69, 3.5, 2.28], "O62": [7.19, 5.14, 10.3], "O63": [3.4, 7.29, 7.88], "O64": [0.7, 7.7, 10.39], "O65": [2.95, 3.34, 10.73], "O66": [8.33, 1.98, 6.3], "O67": [3.35, 9.64, 6.79], "O68": [8.52, 3.22, 8.68], "O69": [0.81, 8.07, 2.81], "O70": [9.85, 5.92, 7.98], "O71": [3.28, 3.71, 2.51], "O72": [7.43, 0.41, 7.87], "O73": [9.67, 6.57, 1.18], "O74": [8.33, 7.39, 6.39], "O75": [7.07, 5.76, 8.03], "O76": [0.75, 3.31, 8.11], "O77": [4.43, 4.73, 8.86], "O78": [4.77, 5.8, 0.14], "O79": [2.07, 4.93, 6.65], "O80": [6.86, 10.19, 10.44], "O81": [9.73, 9.74, 6.96], "O82": [2.08, 0.24, 9.22], "O83": [9.32, 6.28, 3.92], "O84": [8.41, 3.87, 1.92], "O85": [2.13, 5.55, 0.95], "O86": [8.74, 1.76, 0.73], "O87": [8.11, 8.49, 2.66], "O88": [1.13, 9.77, 0.95], "O89": [5.97, 3.09, 6.9], "O90": [7.7, 9.79, 5.05], "O91": [1.84, 5.76, 9.33], "O92": [1.09, 8.53, 7.98], "O93": [2.3, 2.68, 4.87], "O94": [6.9, 0.36, 2.12], "O95": [0.58, 2.12, 0.19], "O96": [2.08, 1.26, 2.37], "O97": [9.89, 4.59, 10.34], "O98": [0.5, 7.74, 5.73], "O99": [5.18, 9.02, 3.98], "O100": [2.96, 7.53, 5.2], "O101": [1.43, 1.04, 6.93], "O102": [5.89, 2.27, 9.2], "O103": [5.72, 7.63, 9.23], "O104": [1.58, 5.5, 3.81], "O105": [10.02, 0.15, 2.51], "O106": [4.37, 0.39, 0.47], "O107": [6.69, 6.85, 4.54], "O108": [6.06, 3.04, 1.57], "O109": [4.11, 6.49, 2.99], "Zn110": [1.79, 2.8, 6.66]}}, "gap_in_hse06_ev": 5.44, "gap_in_r2scan_ev": 4.34, "levels": [{"charges": "0/−1", "above_valence_edge_in_hse06_ev": 0.83, "below_conduction_edge_in_hse06_ev": 4.6, "above_valence_edge_in_r2scan_ev": 0.05, "notes_on_hse06": ["Here a carrier lies mainly on the film's atoms beyond the defect's first neighbours at charge 0, in a trap that the film has anyway or that the defect made."]}], "states_in_hse06": [{"charge": "0", "unpaired_electrons": 1, "carriers": "some trapped elsewhere in the film", "lowest_of_the_charges_tried_at_fermi_levels": "below 0.83 eV", "formation_energy_in_r2scan_ev": 5.83, "bonds_of_the_added_Zn": "O at 1.99, O at 2.00, O at 2.04, O at 2.06 Å", "atoms_with_most_spin": [{"atom": "O65", "spin": 0.8, "from_the_added_atom_angstrom": 4.6, "bonds": "Al at 1.80, Al at 1.83 Å"}, {"atom": "O71", "spin": 0.17, "from_the_added_atom_angstrom": 4.7, "bonds": "Al at 1.76, Al at 1.80, Al at 1.95 Å"}], "unpaired_electrons_tried_in_either_method": [1], "starts": {"HSE06": 4, "r²SCAN": 8}, "largest_force_ev_per_angstrom": 0.021, "relaxed_positions_of_atoms_that_moved_over_0.15_angstrom": {"Al17": [0.57, 10.24, 8.4], "Al22": [0.72, 7.05, 4.3], "Al24": [1.87, 9.19, 6.02], "Al40": [3.2, 6.33, 6.38], "O54": [3.37, 2.24, 7.58], "O65": [3.05, 3.35, 10.85], "O71": [3.36, 3.72, 2.27], "O79": [1.84, 5.29, 6.55], "O81": [9.61, 9.78, 7.16], "O92": [1.0, 8.48, 8.13], "O93": [2.32, 2.74, 4.68], "O98": [0.43, 8.03, 5.75], "O100": [2.76, 7.6, 5.09], "O101": [1.48, 0.58, 6.82], "Zn110": [1.63, 2.6, 6.55]}}, {"charge": "−1", "unpaired_electrons": 0, "lowest_of_the_charges_tried_at_fermi_levels": "above 0.83 eV", "formation_energy_in_r2scan_ev": 5.88, "correction_included_in_hse06_ev": 0.17, "bonds_of_the_added_Zn": "O at 1.96, O at 1.97, O at 2.04, O at 2.06 Å", "unpaired_electrons_tried_in_either_method": [0], "starts": {"HSE06": 1, "r²SCAN": 7}, "largest_force_ev_per_angstrom": 0.024, "relaxed_positions_of_atoms_that_moved_over_0.15_angstrom": {"Al17": [0.57, 10.21, 8.39], "Al22": [0.71, 7.05, 4.29], "Al24": [1.89, 9.21, 5.99], "Al40": [3.22, 6.35, 6.39], "Al43": [2.85, 1.35, 3.82], "O45": [2.04, 10.14, 4.46], "O49": [10.21, 3.55, 4.97], "O54": [3.39, 2.23, 7.53], "O56": [4.72, 5.65, 5.92], "O67": [3.48, 9.57, 6.74], "O79": [1.86, 5.29, 6.57], "O81": [9.62, 9.76, 7.14], "O83": [9.41, 6.36, 4.01], "O92": [0.99, 8.45, 8.15], "O93": [2.27, 2.72, 4.69], "O96": [2.13, 1.27, 2.22], "O98": [0.45, 8.03, 5.75], "O100": [2.78, 7.62, 5.09], "O101": [1.48, 0.56, 6.81], "Zn110": [1.64, 2.6, 6.54]}}]}